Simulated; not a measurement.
{"formula": "Ge", "space_group": "Fd-3m", "property": "point defect", "of": {"defect": "As on Ge's site"}, "method": {"name": "r²SCAN supercell at one k-point, searched from several starting structures in PBEsol, corrected for its size, and set against HSE06's band edges", "program": "VASP 6.6.1, with our DFT code for the band edges and the permittivity, and pydefect 0.10.1 for the correction", "known_error": "Twenty donors' levels were 0.15 eV from measured ones on average, but the seven deeper than 0.1 eV were 0.4 off and the worst 1.4; formation energies were 0.5 eV off for Schottky and Frenkel pairs, nearly all in halides, and a like calculation of neutral oxygen vacancies was 0.8 eV off. This method failed a later check on impurities in Ge, which was that check's only host with a gap under 1 eV. It missed 7 of 21 measured levels, and we allowed at most a fifth. With each missed one put at a band edge, it was off by 24% of the gap on average, and a guess of mid-gap by 23%. That leaves out 9 more, which it hadn't settled or hadn't been run for."}, "caution": "Some of these results are doubtful; see the notes after them.", "structure": {"origin_choice": 2, "cell": {"a": 5.673}, "sites": [["Ge", "8a", 0.125, 0.125, 0.125]], "relaxed_in": "r²SCAN", "starting_structure": "a measured one from the Crystallography Open Database"}, "values": {"host_band_gap_eV": 0.77, "stable_charges": [1, 0], "further_charges_may_be_stable": true, "transition_levels": [{"charges": "+1/0", "above_valence_band_eV": 0.76, "below_conduction_band_eV": 0.0, "kind": "shallow donor"}], "formation_energy_with_fermi_level_at_valence_band_top_eV": {"+1": 0.22, "0": 0.98, "-1": 2.29}, "formation_energy_with_fermi_level_in_mid_gap_eV": 0.6, "growth_for_these_energies": {"favours_the_defect": "most", "chemical_potentials_from_elements_at_0_K_eV": {"As": -0.12, "Ge": 0.0}, "in_equilibrium_with": ["solid GeAs from the Materials Project"]}}, "measured": ["Measured on Ge (Fd-3m): defect level below the conduction band 0.013 eV (for As, donor, substitutional).", "Measured on Ge (diamond, Fd-3m): defect level below the conduction band 0.013 eV (for As, donor).", "Measured on Ge (Fd-3m): defect level below the conduction band 14.04 meV (for As, substitutional donor).", "Measured on Ge (Fd-3m): defect level below the conduction band 14.17 meV, or 0.01417 eV (for As, donor, ground 1s(A1) state).", "Measured on Ge (Fd-3m): defect level below the conduction band 14.2 meV (for As, donor, substitutional)."], "ground_state": {"method": "r²SCAN", "program": "our DFT code", "energy_above_hull_meV_per_atom": 0, "magnetic_order": "none"}, "notes_on_the_results": {"notes": ["Charges from +1 to −1 were calculated, in a supercell of 54 atoms whose images lie 12.0 Å apart. There, at one mean-value k-point, away from Γ, VASP relaxed ten defect structures with PBEsol, and then, with r²SCAN, the best at each charge that the defect held. A relaxation stops, often at its first step in the second functional, once it is predicted to gain under 4 meV more in the first or 8 meV in the second, and that gain is counted. One that runs out of steps may have up to 50 meV left. The size correction (after Kumagai and Oba) uses a static permittivity of 17.5. Across a direct gap of only 0.37 eV that permittivity may be too large, and so the correction too small.", "Aligned by the mean electrostatic potential, HSE06's valence-band top lies 0.12 eV below r²SCAN's, and its conduction-band bottom 0.24 eV above r²SCAN's, whose gap is 0.41 eV with the supercell's settings. Unless it is said below, a deep level stays put while those edges move, so its depth changes by that edge's shift.", "With r²SCAN, VASP also ran the states that are stable or nearly so in a larger supercell, of 128 atoms whose images lie 16.0 Å apart, but at a charge of 0, a carrier that was held in the first cell didn't stay localised there. So they all keep the first cell's energies, of which that state's is less sure than usual.", "The level (+1/0) is shallow: no deeper state of its electron was found by a search that began in PBEsol, and a hydrogen-like model with a calculated band mass of 0.048 free-electron masses binds it by under 0.01 eV. No negative state was found to be stable in the gap (though the crossing (+1/−1) lies only 0.27 eV inside the conduction band).", "At a charge of +1, it has 4 Ge at 2.51 Å, where Ge had 4 Ge at 2.46 Å.", "At a charge of −1 it or the atoms near it can rearrange, but the best such structure that was found misses being stable by 0.55 eV where it comes nearest: it has 4 Ge at 2.45 to 2.90 Å, where Ge had 4 Ge at 2.46 Å, and lies 0.9 Å off the site.", "These energies put the crystal 1 meV per atom above its competing phases of other formulas, which is within the functional's error, so it is taken as level with them, which narrows the chemical potentials' range or fixes them.", "A DX centre isn't ruled out, since the search has missed that deep state of charge −1 in other such donors. With so narrow a gap in r²SCAN the bands are far from parabolic, so the band mass is rough, and so is a shallow level's depth. Only the nearest neighbours are listed, so longer bonds may be left out.", "The remaining notes are on the crystal's structure and ground state.", "In r²SCAN, a gap as narrow as this crystal's is often half the real one, or less."]}, "run_times": {"this_property": ["Our DFT code, r²SCAN single point (2 atoms, 6×6×6 k-mesh): 4 s on 4 vCPUs (Intel Xeon).", "Our DFT code, HSE06 single point with band energies (2 atoms, 7×7×7 k-mesh, bands at 3 k-points): 10 s on 16 vCPUs (AMD EPYC).", "Our DFT code, r²SCAN single point with band energies (2 atoms, 7×7×7 k-mesh, bands at 4 k-points): 5 s on 4 vCPUs (Intel Xeon).", "Our DFT code, r²SCAN DFPT Γ-point phonons, permittivity and Born charges with their ground state (2 atoms, 9×9×9 k-mesh, 9×9×9 k-mesh for the density and further k-points of its own for the field's response): 20 s on 4 vCPUs (Intel Xeon).", "pydefect, finite-size charge corrections, 10 runs: 2 to 3 s each on 4 vCPUs (AMD EPYC), summing to 24 s.", "Its runs, timed or not, include those on the perfect crystal, and any on an element, but not those behind its hull of competing phases."]}}